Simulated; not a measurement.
{"formula": "CdS", "space_group": "F-43m", "property": "point defect", "of": {"defect": "Li on Cd's site"}, "method": {"name": "HSE06 supercell at one k-point, with the atoms relaxed from where r²SCAN left them after a search in PBEsol, and corrected for its size, with r²SCAN's changes of energy in a larger supercell of 128 atoms", "program": "VASP 6.6.1, with our DFT code for the band gap and the permittivities, and pydefect 0.10.1 for the correction", "known_error": "Only two deep acceptors' levels were checked, which were 0.06 and 0.13 eV deeper than measured; those tests had no larger supercell and no relaxation in the hybrid."}, "notes": ["Charges from +1 to −1 were calculated, in a supercell of 54 atoms whose images lie 12.5 Å apart. There, at one mean-value k-point, away from Γ, VASP relaxed eight defect structures with PBEsol, and then, with r²SCAN, the best at each charge that the defect held. A relaxation stops, often at its first step in the second functional, once it is predicted to gain under 4 meV more in the first or 8 meV in the second, and that gain is counted. One that runs out of steps may have up to 50 meV left. The size correction (after Kumagai and Oba) uses a static permittivity of 9.1.", "This Li has no valence electron left to give once the defect's charge is −1, so at +1 the further holes are on the host's atoms, some of which may have formed a new bond. Only the nearest neighbours are listed, so longer bonds may be left out.", "The remaining notes are on the crystal's structure and ground state.", "The gap in r²SCAN is typically 20 to 30% too narrow, by our tests."], "caution": "Some of these results are doubtful; see the notes after them.", "values": {"host_band_gap_eV": 2.11, "stable_charges": [1, -1], "transition_levels": [{"charges": "+1/-1", "above_valence_band_eV": 0.46, "below_conduction_band_eV": 1.65}]}, "structure": {"cell": {"a": 5.878}, "sites": [["Cd", "4a", 0, 0, 0], ["S", "4c", 0.25, 0.25, 0.25]], "relaxed_in": "r²SCAN", "starting_structure": "a measured one from the Crystallography Open Database"}, "ground_state": {"method": "r²SCAN", "program": "our DFT code", "energy_above_hull_meV_per_atom": 0, "magnetic_order": "none"}, "notes_on_the_results": {"notes": ["VASP then relaxed the perfect cell and three of the defect's structures in HSE06, on the same lattice. The perfect cell's atoms hardly moved. The valence-band top is the perfect cell's highest level, moved by r²SCAN's step from its k-point to the true top, and the gap of 2.1 eV is HSE06's by our DFT code.", "With r²SCAN, VASP also relaxed the states that are stable or nearly so in a larger supercell, of 128 atoms whose images lie 16.6 Å apart, and corrected them likewise. That changed their energies by −0.04 eV at +1, +0.06 eV at 0 and −0.02 eV at −1. HSE06 wasn't run in that cell, and its energies at those charges are given the same changes.", "As the Fermi level rises through the gap, the defect's charge goes from +1 to −1. (+1/−1) lies 0.46 eV above the valence-band top and 1.65 eV below the conduction-band bottom. It takes more than one electron at once (negative U), and there the charge 0 lies 0.31 eV higher by a hydrogen-like estimate.", "Counting from the valence-band top, the study from r²SCAN's energies, in the same gap, has (+1/−1) at 0.31 eV.", "At a charge of −1, it has 4 S at 2.46 Å, where Cd had 4 S at 2.55 Å. At a charge of +1, it has 4 S at 2.35 to 2.47 Å, where Cd had 4 S at 2.55 Å, and lies 0.5 Å off the site, and 2 S atoms have moved 1.0 to 1.1 Å off their sites.", "In HSE06 some of the charge is in a band at a charge of 0, so that state is left out.", "The defect's own relaxation in HSE06 gained 0.01 eV at +1 and 0.00 eV at −1.", "Another form of this crystal is 3 meV per atom lower, so this one may be unstable to a distortion that this supercell can't hold."]}, "run_times": {"this_property": ["Our DFT code, r²SCAN single point (2 atoms, 6×6×6 k-mesh): 3 s on 4 vCPUs (AMD EPYC).", "Our DFT code, HSE06 single point (2 atoms, 6×6×6 k-mesh): 4 s on 16 vCPUs (AMD EPYC).", "Our DFT code, r²SCAN single point with band energies (2 atoms, 7×7×7 k-mesh, bands at 4 k-points): 4 s on 4 vCPUs (AMD EPYC).", "Our DFT code, r²SCAN DFPT Γ-point phonons, permittivity and Born charges with their ground state (2 atoms, 7×7×7 k-mesh, 9×9×9 k-mesh for the density and further k-points of its own for the field's response): 11 s on 4 vCPUs (AMD EPYC).", "pydefect, finite-size charge corrections, 17 runs: 2 to 4 s each on 4 vCPUs (AMD EPYC), summing to 40 s.", "Its runs, timed or not, include those on the perfect crystal, and the semilocal search for the defect's structures."]}}